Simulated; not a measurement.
{"formula": "CeFe2GeO6", "space_group": "C2/m", "property": "orbital make-up of the electronic states", "method": {"name": "r²SCAN+U (U = 1 eV on Ce and 2.5 eV on Fe), with Löwdin's projections of the states", "program": "dft", "known_error": "We haven't tested it with a U on an f shell, and without a U another choice of orbitals often changes a share by 10 to 60% of itself, and typically moves a centre by 0.1 eV, or by 0.3 for an early metal's d and 0.7 for a metal's p."}, "notes": ["The DFT code projects the states on free atoms' orbitals, made orthogonal by Löwdin's method, and our own script averages over energy, so counts and shares are approximate.", "A shell's centre is the mean energy of the middle 80% of its filled states, over all its element's atoms, and its marks are the means around their 10% and 90% points. Its count includes its share of the bonds, so a formally empty shell has one too.", "What a shell has below the lowest energy that is counted, as in the 2s bands of N, O and F, is left out, so its count can be short.", "Energies are from the valence-band top, and states are counted down to −12 eV, or −17 for Ge 4s. A shell may have gaps between its marks, so its centre is a mean and needn't be a level. Weight in a distant band can pull a mark far out, and the centre too.", "The U lowers the filled states of the shell that it acts on and raises the empty ones, so these figures depend on its size.", "The shares of the highest filled and the lowest empty state are means over any states that are degenerate with them. Those within 0.3 eV can differ, since a flatter band nearby can outweigh that state.", "The rest of the states lies in shells that aren't named, such as most elements' outer s, or in no orbital, as between the atoms. Most metals' empty p shells aren't projected on, so their neighbours' counts and shares take in part of that weight.", "The d shell of Ce is wide enough to take in part of the neighbours' states, so its weight in the filled states can be too high.", "These states are calculated without spin–orbit coupling, which would split Ce 4f.", "The remaining notes are on the crystal's structure and ground state.", "In our tests on oxides, the gap in r²SCAN with a U missed measured ones by 0.5 eV on average, and was about as often too wide as too narrow.", "r²SCAN+U can choose the wrong magnetic order, or give one to a crystal that really has none."], "caution": "The crystal's structure or ground state is in some doubt; see the notes after the results.", "structure": {"cell": {"a": 9.33, "b": 5.679, "c": 5.223, "beta": 122.71}, "sites": [["Ce", "2a", 0, 0, 0], ["Fe", "4i", 0.2586, 0, 0.7188], ["Ge", "2d", 0, 0.5, 0.5], ["O", "4i", 0.2767, 0, 0.1064], ["O", "8j", 0.0857, 0.2695, 0.361]], "relaxed_in": "r²SCAN+U (U = 1 eV on Ce and 2.5 eV on Fe)", "starting_structure": "a calculated one from the Alexandria database"}, "values": {"filled_shells": {"Ce 5d": {"electrons_per_atom": 1.5, "centre_eV": -4.3, "lower_mark_eV": -6.4, "upper_mark_eV": -2.0}, "Ce 4f": {"electrons_per_atom": 0.9, "centre_eV": -2.38, "lower_mark_eV": -4.6, "upper_mark_eV": -1.2}, "Fe 3d": {"electrons_per_atom": 6.2, "centre_eV": -3.33, "lower_mark_eV": -5.6, "upper_mark_eV": -0.4}, "Ge 4s": {"electrons_per_atom": 0.6, "centre_eV": -8.25, "lower_mark_eV": -11.7, "upper_mark_eV": -6.9}, "Ge 4p": {"electrons_per_atom": 0.9, "centre_eV": -5.46, "lower_mark_eV": -6.3, "upper_mark_eV": -3.4}, "O 2p": {"electrons_per_atom": 4.9, "centre_eV": -3.37, "lower_mark_eV": -6.1, "upper_mark_eV": -1.4}}, "shares_within_0.3_eV_of_the_valence_band_top_percent": {"Fe 3d": 88, "O 2p": 9, "Ce 4f": 1, "the rest": 1}, "shares_within_0.3_eV_of_the_conduction_band_bottom_percent": {"Ce 4f": 97, "O 2p": 2, "Fe 3d": 1}, "shares_of_the_highest_filled_state_percent": {"Fe 3d": 80, "O 2p": 15, "Ce 4f": 4, "the rest": 1}, "shares_of_the_lowest_empty_state_percent": {"Ce 4f": 97, "Fe 3d": 2, "the rest": 1}}, "ground_state": {"method": "r²SCAN+U", "program": "dft", "energy_above_hull_meV_per_atom": 216, "magnetic_order": "antiferromagnetic"}, "notes_on_the_results": {"notes": ["The remaining notes are on the crystal's structure and ground state.", "The electrons with a U may settle in several states, and this is the lowest that a search found in this cell."]}, "run_times": {"this_property": ["r²SCAN+U single point with density of states (20 atoms, 100 k-points, 770-point k-mesh for the density of states, spin-polarised): 95 s on 16 vCPUs (Intel Xeon)."]}}